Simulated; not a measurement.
{"formula": "NpOSe", "space_group": "P4/nmm", "property": "plasma frequency and Fermi velocity", "method": {"name": "r²SCAN", "program": "The DFT code and BoltzTraP2 26.3.1", "known_error": "In our tests on 28 metals, its plasma frequencies missed the measured ones by 13% in the median and were mostly too high, most of all in the magnets Fe and FeSn, at 1.7 and 2.6 times the measured."}, "notes": ["BoltzTraP2 interpolated the bands from 15552 irreducible k-points. The sums over the Fermi surface are at 300 K, without spin–orbit coupling, averaged over magnetic domains. The plasma frequency is Drude's, unscreened. All electrons are taken to have one mean free path λ, which isn't calculated. Correlations that make electrons heavier are left out.", "In reality an actinide's 5f bands are much changed by spin–orbit coupling and by correlation, which are left out, so these figures are only a rough guide wherever those bands reach the Fermi level.", "These are the figures of the magnetic order that is given, and can change much with that order.", "The remaining notes are on the crystal's structure and ground state.", "A partly filled 5f shell has several states in r²SCAN, and a calculation can end in one that is up to 0.1 eV per atom above the lowest, with another gap and another ranking of the magnetic orders.", "The ground state's moments on neptunium are the spins alone, without the orbital moments that spin–orbit coupling brings. The real moments on neptunium, and their order, may be quite different, or they may vanish.", "r²SCAN puts the filled 5f levels of neptunium too high and the empty ones too low, which can close a gap, and then makes its magnetic order unreliable.", "Without a U, r²SCAN can turn an insulating oxide or halide with moments into a metal.", "r²SCAN can give a metal moments that are too large, or that the real one lacks, and can choose the wrong order."], "caution": "Some of these results are doubtful; see the notes after them.", "structure": {"origin_choice": 2, "cell": {"a": 3.887, "c": 7.033}, "sites": [["Np", "2c", 0.25, 0.25, 0.1836], ["O", "2a", 0.75, 0.25, 0], ["Se", "2c", 0.25, 0.25, 0.6341]], "relaxed_in": "r²SCAN", "starting_structure": "a measured one from the Crystallography Open Database"}, "values": {"plasma_frequency_eV": 0.66, "rms_fermi_velocity_1e5_m_per_s": 2.31, "resistivity_times_mean_free_path_1e-16_ohm_m2": 285, "lowest_plasma_frequency_eV": 0.14, "highest_plasma_frequency_eV": 0.81, "resistivity_times_mean_free_path_along_best_axis_1e-16_ohm_m2": 195, "resistivity_times_mean_free_path_along_worst_axis_1e-16_ohm_m2": null, "spin_polarisation_of_current_percent": 97}, "ground_state": {"method": "r²SCAN", "program": "dft", "energy_above_hull_meV_per_atom": 0, "magnetic_order": "ferromagnetic", "kind_of_order_is_decided_in_this_method": false}, "notes_on_the_results": {"notes": ["The plasma frequency is 0.81 eV in the ab plane and 0.14 along c, with a root mean square of 0.66.", "The resistivity times λ is 195 × 10⁻¹⁶ Ω m² in the ab plane and 3900 along c, with a harmonic mean of 285. A product of over 999 isn't given as a value, since it is only rough, and the k-mesh's noise can make it far too low.", "The mean plasma frequency is 0.66 eV for the majority spin and 0.08 eV for the minority spin, which add in squares. In these sums the two spins have 0.05 and 0.00 states per eV and atom. With one relaxation time, the current's spin polarisation is 97%, in favour of the majority spin.", "A plasma frequency under 0.2 eV may be mostly the k-mesh's noise.", "In this method it has few carriers, whose number rests on a slight overlap of the bands, so these figures are only rough.", "The remaining notes are on the crystal's structure and ground state.", "The magnetic order is undecided, since the lowest states are too close to rank with confidence.", "A distortion to a lower symmetry strains the crystal by up to 0.3% and shifts atoms by up to 0.02 Å, which is averaged out in the structure that is given."]}, "run_times": {"this_property": ["r²SCAN single point with band energies, 36 runs (6 atoms, 810 k-points, spin-polarised): from 29 s (bands at 320 k-points) to 88 s (bands at 810 k-points) on 16 vCPUs, summing to 27 min.", "BoltzTraP2, band interpolation and Boltzmann transport, 4 runs (6 atoms, 11 bands): from 4 s (135 irreducible k-points) to 36 s (2,100 irreducible k-points) on 4 vCPUs (Intel Xeon), summing to 53 s.", "BoltzTraP2, band interpolation and Boltzmann transport, 2 runs (6 atoms, 11 bands): 2.2 min (5,780 irreducible k-points) and 19 min (15,552 irreducible k-points) on 32 vCPUs.", "Together these used 19 vCPU-hours."]}}